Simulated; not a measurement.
{"fragment": "AlBrI3", "formula": "AlBrI3", "face": "γ-TiAl(110)", "about": "Part of a network of reactions for the thermal atomic layer deposition of TiAl on itself. The slab was cut from the crystal at rev-vdW-DF2's lattice (a = 2.808, c = 4.064 Å), and is 8.4 Å thick, with its lowest 57% of atoms held and Al outermost. Its indices are those of the usual four-atom cell, whose a is √2 times that one. In rev-vdW-DF2 it had the lowest surface energy, by only 1 to 3%, of 8 endings of 5 low-index faces that aren't polar, each in its smallest cell, at chemical potentials midway between those of the film's equilibria with its two neighbouring solids. In rev-vdW-DF2's tests of this slab with Cl, CO and an adatom, a finer k-mesh than the energies' moved an energy of adsorption by up to 0.02 eV (1.3%), a wider cell (where the site was the same) by 0.02 eV (1.4%), and more held layers by 0.09 eV (6.0%), where the percentages are of those energies' mean size. The film is taken to be this form of the crystal, though it may grow in another, or be amorphous. The clean slab has no moment in rev-vdW-DF2, but r²SCAN+rVV10 has a magnetic state that is 5 meV an atom lower, which isn't used.", "method": "Plane-wave PAW DFT. rev-vdW-DF2 made the structures and vibrations, from starts that learned potentials proposed, and r²SCAN+rVV10, optB88-vdW and RPBE are single points on those structures. optB88-vdW is close kin to rev-vdW-DF2, so their agreement shows little, and RPBE has no dispersion, so it binds large fragments too weakly. A star marks what is adsorbed. Each fragment is alone in its cell on a clean face, where a film that grows is crowded and rough. Energies are electronic, with no zero-point energy unless they say so. The slab is Al48Ti36, with its lowest 48 atoms held, in a cell of 1.37 nm² by 27.5 Å, with a dipole correction. Its k-mesh is 2×2 shifted for structures and 3×3 for energies, which are extrapolated from a Gaussian smearing of 0.2 eV. Each energy had a search for lower electronic states. rev-vdW-DF2's also tested for a magnet, and the other methods have spin only where it found one. Free molecules and solids were relaxed in rev-vdW-DF2 too, in cells and meshes of their own, and each method has one cutoff for them and the slab. Atoms count as bonded within 1.22 times the sum of their covalent radii plus 0.1 Å, and hollows of different stacking aren't told apart. Wavenumbers are with the slab held still, so by the reduced mass the stretch of a bond to one of its atoms is too low, by up to about half where that atom is much the lighter.", "search": "The learned potential PET-MAD relaxed 112 starts, which were made by docking it at random sites. It then tried 96 changes to the lowest. Another learned potential relaxed 144 more starts. DFT relaxed 4 of the proposed structures.", "known_errors": ["Against 9 binding energies of H, O and small molecules on Ru, Rh and Ir, derived from measurements, the mean absolute error was 0.33 eV (29% of the mean size) in rev-vdW-DF2, 0.49 (43%) in r²SCAN+rVV10, 0.33 (29%) in optB88-vdW and 0.29 (25%) in RPBE. In rev-vdW-DF2, all of them were too strong. RPBE's error is mostly that of NH₃ and two alkanes, which it binds too weakly or not at all. In rev-vdW-DF2, 7 differences between them of over 0.2 eV (0.61 on average) were 25% off, and 100% had the right sign. So rev-vdW-DF2 missed our pass mark (0.2 eV and 25%, with differences under 50% off and 85% right in sign). Trends between faces are barely tested. No measured case had a halogen, a precursor or a large ligand, or was on Mo or a compound.", "In all 26 whole reactions that were checked against tabulated enthalpies (of metal halides, carbonyls and RuO₄), all four methods put the way from the gaseous precursor to the film too far uphill, by a mean 1.6 to 1.9 eV a molecule (47% to 57% of the mean size). Their spread doesn't show this error, and how it's shared among the steps is unknown.", "A random 75 early fragments were searched again, about three times as hard and from another seed. In rev-vdW-DF2 that found a state over 0.1 eV lower (3% of a mean formation energy) in 6 of them, by at most 0.8 eV. The larger ones among them had had about 50 to 65 starts on PET-MAD, where later ones have 112."], "first_starts_that_became_something_else_on_PET-MAD": {"AlBrI2* + I*": 29, "AlBrI* + 2 I*": 22, "AlI2* + Br* + I*": 20, "AlI3* + Br*": 8}, "formation_energy_eV": {"reaction": "Al(solid) + HBr(g) + 3 HI(g) → AlBrI3* + 2 H2(g)", "rev-vdW-DF2": -5.94, "r²SCAN+rVV10": -6.11, "optB88-vdW": -6.13, "RPBE": -4.12, "range": "2.01 eV, 36% of their mean size (0.19 eV without RPBE)", "signs": "agree"}, "in_rev-vdW-DF2": {"bonded": "Al to 2 Al and 2 Ti; Br to 1 Al; I to 2 Al and 2 Ti (×2); I to 1 Al", "bonds_to_the_slab_Å": {"Al1–Al(s)": [2.73, 2.73], "Al1–Ti(s)": [2.86, 2.86], "Br2–Al(s)": [2.77], "I3–Al(s)": [2.84, 2.91], "I3–Ti(s)": [3.15, 3.19], "I4–Al(s)": [2.86, 2.89], "I4–Ti(s)": [3.15, 3.19], "I5–Al(s)": [3.03]}, "own_bonds_Å": {"Al1–Br2": 2.44, "Al1–I3": 2.98, "Al1–I4": 2.99, "Al1–I5": 2.67}, "bader_charge_e": -1.96, "bader_charges_e": {"Al1": 0.9, "Br2": -0.79, "I3": -0.69, "I4": -0.69, "I5": -0.69}, "work_function_eV": {"clean": 4.29, "with_it": 4.32}, "d_band_centre_of_the_bonded_atoms_when_clean_eV": 1.13, "largest_move_of_a_slab_atom_Å": 0.37, "wavenumbers_cm-1": "32 33 40 47 59 62 67 72 79 86 90 115 152 281 322", "poses_and_their_eV_above_it_on_the_structures_mesh": [["Al to 2 Al and 2 Ti; Br to 1 Al; I to 2 Al and 2 Ti (×2); I to 1 Al", 0.0], ["Al to 2 Al and 2 Ti; Br to 1 Al and 2 Ti; I to 2 Al and 2 Ti; I to 1 Al (×2)", 0.05], ["I to 1 Al (×3)", 0.23]], "structure_Å": "Al1 0.00 0.00 1.47; Br2 2.00 0.01 2.88; I3 0.04 -2.97 1.67; I4 0.02 2.98 1.67; I5 -2.09 0.00 3.13; Ti(s) 0.02 -1.34 -1.06; Ti(s) 0.00 1.34 -1.06; Al(s) -2.37 0.01 0.12; Al(s) 2.38 -0.01 0.13; Ti(s) -0.03 -4.15 -1.25; Al(s) 2.34 -2.83 0.01; Al(s) -2.32 -2.78 -0.01; Ti(s) 0.03 4.15 -1.25; Al(s) -2.32 2.81 0.00; Al(s) 2.34 2.79 0.00"}, "run_times": ["a search for a fragment's poses with the learned potential PET-MAD (89 atoms): 714 s on 16 vCPUs (AMD EPYC).", "relaxations with a learned potential, and not DFT (89 atoms): 22 s on one shared H100.", "rev-vdW-DF2 relaxation of a slab, 5 runs (84 to 89 atoms): 24 to 179 s each on 16 vCPUs (AMD EPYC, Intel Xeon).", "rev-vdW-DF2 single point on a slab, with a search for lower electronic states, 4 runs (84 to 89 atoms): 22 to 485 s each on 16 vCPUs (AMD EPYC, Intel Xeon).", "r²SCAN+rVV10 single point on a slab, with a search for lower electronic states, 2 runs (84 to 89 atoms): 122 to 138 s each on 16 vCPUs (AMD EPYC).", "optB88-vdW single point on a slab, with a search for lower electronic states, 2 runs (84 to 89 atoms): 37 to 146 s each on 16 vCPUs (AMD EPYC).", "RPBE single point on a slab, with a search for lower electronic states, 2 runs (84 to 89 atoms): 27 to 94 s each on 16 vCPUs (AMD EPYC, Intel Xeon).", "rev-vdW-DF2 force constants of an adsorbate by finite differences in the DFT code (89 atoms): 338 s on 16 vCPUs (AMD EPYC)."]}